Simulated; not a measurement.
{"material": "amorphous La₂Hf₂O₇", "defect": "interstitial O", "method": "These results are calculated by density functional theory, in the hybrid HSE06 unless a key names another functional. The film is modelled by 6 periodic cells, with no surface, which were chosen from 8 for a low energy and a wide gap. First the learned potential PET-MAD-S 1.6 quenched them from the melt at about 80 K/ps, with springs to keep hot anions from pairing. r²SCAN then aged each by keeping whichever of over 100 local disturbances lowered it, and r²SCAN+rVV10 relaxed it to zero stress. Plain r²SCAN then relaxed its atoms once more. Each site is a random hollow of a cell. The film only relaxes about the defect, and isn't melted or annealed with it. The search can move the defect by a bond or more, and to another place at each charge. Our plane-wave PAW DFT code relaxed each charge at fixed volume and spin, first in r²SCAN (500 eV) from distorted starts and from the neighbouring charges' structures, and then in HSE06 (450 eV) from the best of those, at Γ. Spin–orbit coupling and zero-point motion are left out. Charged cells have Kumagai and Oba's correction, and vertical levels that of Gake et al., both in our own code, with the film's dielectric constants from perturbation theory in r²SCAN, at Γ in one to three of its cells.", "known_error": "In our tests, mostly on vacancies, H and main-group guests in oxides and nitrides, a site's thermodynamic level in HSE06 moved by 0.05 eV in VASP at the same structures (root mean square), by 0.2 in a cell four times as large, and by 0.2 with 60% more starts, which moved a mean of six sites by 0.1. Most hardly moved, and a few by 1 eV or more. Those starts moved HSE06's vertical levels by 0.4 eV, and formation energies in both HSE06 and r²SCAN by 0.2, apart from two sites in Si₃N₄. Where we compared them, HSE06's gaps of such cells lay from about 1.5 eV under measured ones (SiO₂ and AlN) to about 1 over (Nb₂O₅), so whether a level near an edge is in a real film's gap isn't settled.", "check_against_measurements": "In HSE06, eleven vertical levels in amorphous oxides were 0.9 eV from measured absorption, photoemission and detrapping energies (root mean square), which misses our bar of 0.6, though an absorption also has the attraction that these leave out. The error in a change was 1.2 eV, against 2.1 for predicting none. HSE06's thermodynamic levels in two silicate glasses failed against redox potentials in melts: under 80% of pairs were in order, and changes were worse than predicting none. A melt compensates each charge and these cells don't, and the errors follow the defect's charge, by about 1 eV for each unit.", "definitions": "A level is the Fermi level at which two relaxed charges are equal in energy, whatever barrier lies between them. A vertical level keeps the atoms of its first charge, and has no attraction between electron and hole. Each method's edges are its own highest filled and lowest empty levels of the same cell with nothing added. They can be tail states, and they and the film's own traps can lie on the miscoordinated atoms that a fast quench leaves. U is the level at which a charge gains an electron less that at which it loses one. It is given only at sites where every carrier is on or beside the defect, so its mean needn't be the difference of the mean levels. A carrier counts as spread if under about half of it lies in a sphere of 15 atoms' volume. So small a cell can't hold a shallow, hydrogen-like state. A state with no unpaired electron is spin-restricted. Each method has its own state of each charge, which is the lowest that it found, except that one with a spread carrier has to be 0.7 eV lower to count, and one with a carrier trapped elsewhere 0.5 eV. Charges that weren't tried can be lower, as the film itself can trap further carriers. A bond is any contact within 0.45 Å of the covalent radii's sum that no third atom bridges at over 80°. Formation energies have the Fermi level at the method's own valence edge, and exchange atoms with O₂ molecules. They leave out what the glass itself gained, where undoing the defect shows a gain. An atom's spin or share is that in its Voronoi cell.", "charges_tried": ["+1", "0", "−1", "−2"], "site": "6 of 6", "place_angstrom": [6.96, 3.0, 7.97], "the_host_cells_atoms_by_number_of_bonds_in_r2scan": {"Hf": {"5": 4, "6": 14, "7": 2}, "La": {"6": 4, "7": 9, "8": 5, "9": 2}, "O": {"2": 1, "3": 21, "4": 42, "5": 6}}, "structure_before_relaxing_made_from_the_r2scan_host": {"lattice_angstrom": [[11.973, 0.012, -0.016], [0.012, 11.508, 0.212], [-0.016, 0.212, 11.864]], "positions_angstrom": {"Hf1": [10.9, 8.78, 0.99], "Hf2": [3.92, 0.86, 1.84], "Hf3": [9.45, 5.46, 1.8], "Hf4": [9.27, 10.2, 3.89], "Hf5": [8.65, 1.18, 5.83], "Hf6": [4.25, 6.59, 11.87], "Hf7": [7.17, 8.14, 1.82], "Hf8": [6.09, 4.37, 1.38], "Hf9": [9.15, 7.22, 5.05], "Hf10": [11.03, 8.84, 9.64], "Hf11": [0.16, 7.12, 3.67], "Hf12": [0.61, 10.91, 2.6], "Hf13": [4.72, 2.57, 11.09], "Hf14": [8.32, 10.14, 11.08], "Hf15": [2.32, 0.95, 8.49], "Hf16": [7.51, 0.7, 1.78], "Hf17": [5.43, 7.11, 8.13], "Hf18": [0.5, 5.85, 0.44], "Hf19": [10.63, 4.83, 9.7], "Hf20": [2.55, 6.43, 5.72], "La21": [7.87, 6.75, 10.68], "La22": [3.52, 3.91, 7.59], "La23": [8.17, 9.4, 7.57], "La24": [10.73, 2.1, 3.0], "La25": [4.81, 10.02, 10.86], "La26": [6.11, 0.85, 8.06], "La27": [2.03, 1.14, 5.18], "La28": [2.38, 4.13, 2.82], "La29": [5.77, 9.95, 4.69], "La30": [3.11, 8.36, 2.64], "La31": [7.88, 4.62, 7.47], "La32": [3.19, 9.53, 7.08], "La33": [0.95, 2.59, 11.42], "La34": [10.92, 1.36, 8.3], "La35": [1.48, 6.65, 9.14], "La36": [11.65, 9.63, 6.37], "La37": [8.36, 2.73, 11.12], "La38": [5.54, 2.18, 4.71], "La39": [11.76, 4.17, 5.85], "La40": [5.72, 6.07, 4.36], "O41": [1.28, 5.56, 4.44], "O42": [7.33, 2.75, 6.08], "O43": [3.36, 7.13, 7.6], "O44": [3.71, 10.76, 5.29], "O45": [0.57, 4.78, 10.4], "O46": [0.65, 4.05, 1.26], "O47": [6.18, 4.0, 3.33], "O48": [9.81, 8.0, 6.74], "O49": [10.39, 4.13, 7.82], "O50": [10.37, 5.54, 11.78], "O51": [1.6, 6.52, 2.13], "O52": [5.59, 8.24, 2.98], "O53": [10.62, 2.73, 10.26], "O54": [3.95, 7.62, 4.88], "O55": [0.37, 1.1, 1.44], "O56": [0.27, 11.3, 4.45], "O57": [4.21, 1.91, 6.73], "O58": [7.97, 4.56, 0.73], "O59": [7.68, 6.02, 5.65], "O60": [5.67, 0.47, 2.84], "O61": [3.89, 11.07, 8.88], "O62": [7.95, 8.91, 4.85], "O63": [5.5, 5.18, 7.59], "O64": [4.57, 0.56, 11.78], "O65": [6.98, 10.54, 9.57], "O66": [6.76, 0.09, 5.89], "O67": [8.96, 8.67, 9.75], "O68": [10.04, 4.19, 3.05], "O69": [8.24, 6.74, 2.93], "O70": [0.88, 0.83, 9.75], "O71": [9.0, 8.17, 0.66], "O72": [8.63, 1.03, 7.84], "O73": [10.56, 8.61, 4.11], "O74": [3.9, 8.3, 0.52], "O75": [3.51, 2.04, 3.46], "O76": [5.0, 4.6, 11.41], "O77": [1.57, 5.28, 7.17], "O78": [6.25, 2.41, 9.78], "O79": [0.03, 8.04, 11.41], "O80": [7.87, 0.39, 11.73], "O81": [1.45, 2.37, 7.29], "O82": [3.27, 2.47, 9.64], "O83": [7.38, 6.99, 8.41], "O84": [0.79, 8.71, 8.48], "O85": [0.81, 2.84, 4.17], "O86": [2.38, 6.3, 11.37], "O87": [0.66, 8.92, 2.25], "O88": [4.34, 5.53, 1.93], "O89": [7.73, 10.12, 2.48], "O90": [8.55, 4.74, 9.77], "O91": [3.21, 2.45, 0.76], "O92": [10.98, 6.78, 9.23], "O93": [10.46, 10.18, 11.24], "O94": [8.55, 0.73, 3.67], "O95": [9.59, 10.79, 5.82], "O96": [1.53, 11.2, 7.26], "O97": [5.04, 7.38, 10.07], "O98": [10.53, 10.5, 2.21], "O99": [6.37, 6.52, 0.77], "O100": [2.69, 10.86, 2.4], "O101": [8.95, 1.99, 1.43], "O102": [11.03, 6.82, 1.89], "O103": [10.78, 6.1, 4.76], "O104": [10.59, 10.38, 8.38], "O105": [6.18, 2.34, 0.9], "O106": [5.63, 8.85, 7.11], "O107": [10.41, 2.08, 5.74], "O108": [6.72, 9.26, 11.9], "O109": [1.3, 8.08, 5.16], "O110": [3.8, 4.85, 5.26], "O111": [6.96, 3.0, 7.97]}}, "gap_in_hse06_ev": 5.37, "gap_in_r2scan_ev": 4.3, "levels": [{"charges": "+1/0", "above_valence_edge_in_hse06_ev": 0.54, "below_conduction_edge_in_hse06_ev": 4.83, "above_valence_edge_in_r2scan_ev": -0.1}, {"charges": "0/−1", "above_valence_edge_in_hse06_ev": 2.27, "below_conduction_edge_in_hse06_ev": 3.09, "above_valence_edge_in_r2scan_ev": 1.2}, {"charges": "−1/−2", "above_valence_edge_in_hse06_ev": 1.03, "below_conduction_edge_in_hse06_ev": 4.34, "above_valence_edge_in_r2scan_ev": 0.44}, {"charges": "0/−2", "above_valence_edge_in_hse06_ev": 1.65, "below_conduction_edge_in_hse06_ev": 3.72, "above_valence_edge_in_r2scan_ev": 0.82}], "vertical_levels": [{"from_charge": "+1", "to_charge": "0", "above_valence_edge_in_hse06_ev": 2.24, "below_conduction_edge_in_hse06_ev": 3.13}, {"from_charge": "−1", "to_charge": "−2", "above_valence_edge_in_hse06_ev": 2.47, "below_conduction_edge_in_hse06_ev": 2.89}], "u_by_charge_in_hse06_ev": {"0": 1.73, "−1": -1.24}, "states_in_hse06": [{"charge": "+1", "unpaired_electrons": 1, "carriers": "on or beside the defect", "lowest_of_the_charges_tried_at_fermi_levels": "below 0.54 eV", "formation_energy_in_hse06_ev": -0.35, "formation_energy_in_r2scan_ev": 0.18, "correction_included_in_hse06_ev": 0.13, "bonds_of_the_added_O": "O at 1.31, La at 2.46, La at 2.58, La at 2.78 Å", "O_atoms_that_moved_over_1.2_angstrom_and_may_have_moved_the_defect": 1, "new_bonds_between_anions": ["O42–O111 at 1.32 Å"], "atoms_with_most_spin": [{"atom": "O42", "spin": 0.47, "from_the_added_atom_angstrom": 1.3, "bonds": "O at 1.31, Hf at 2.35 Å"}, {"atom": "O111", "spin": 0.46}], "other_minima": [{"uncorrected_energy_over_this_in_hse06_ev": -0.26, "unpaired_electrons": 1, "carriers": "some trapped elsewhere in the film"}], "unpaired_electrons_tried_in_either_method": [1, 3], "starts": {"HSE06": 2, "r²SCAN": 17}, "largest_force_ev_per_angstrom": 0.018, "relaxed_positions_of_atoms_that_moved_over_0.15_angstrom": {"Hf5": [8.77, 1.0, 5.74], "La31": [8.01, 4.99, 7.54], "La38": [5.4, 2.12, 4.67], "O42": [7.76, 3.12, 5.7], "O59": [7.58, 6.17, 5.62], "O66": [6.73, 0.37, 5.75], "O111": [6.82, 3.05, 6.61]}}, {"charge": "0", "unpaired_electrons": 0, "carriers": "on or beside the defect", "lowest_of_the_charges_tried_at_fermi_levels": "above 0.54 eV and below 1.65 eV", "formation_energy_in_hse06_ev": 0.19, "formation_energy_in_r2scan_ev": 0.09, "bonds_of_the_added_O": "O at 1.45, La at 2.40, La at 2.40, La at 2.54 Å", "O_atoms_that_moved_over_1.2_angstrom_and_may_have_moved_the_defect": 1, "new_bonds_between_anions": ["O42–O111 at 1.45 Å"], "other_minima": [{"uncorrected_energy_over_this_in_hse06_ev": 0.24, "unpaired_electrons": 0}, {"uncorrected_energy_over_this_in_hse06_ev": 0.83, "unpaired_electrons": 0}], "unpaired_electrons_tried_in_either_method": [0, 2], "starts": {"HSE06": 3, "r²SCAN": 25}, "largest_force_ev_per_angstrom": 0.02, "relaxed_positions_of_atoms_that_moved_over_0.15_angstrom": {"La31": [7.86, 4.77, 7.51], "O42": [7.62, 2.97, 5.74], "O57": [3.97, 1.78, 6.81], "O63": [5.46, 5.28, 7.78], "O66": [6.73, 0.29, 5.79], "O81": [1.3, 2.35, 7.27], "O111": [6.55, 2.93, 6.72]}}, {"charge": "−1", "unpaired_electrons": 1, "carriers": "on or beside the defect", "formation_energy_in_hse06_ev": 2.46, "formation_energy_in_r2scan_ev": 1.29, "correction_included_in_hse06_ev": 0.02, "bonds_of_the_added_O": "Hf at 2.12, Hf at 2.22, La at 2.53, La at 2.54 Å", "O_atoms_that_moved_over_1.2_angstrom_and_may_have_moved_the_defect": 1, "atoms_with_most_spin": [{"atom": "O86", "spin": 0.72, "from_the_added_atom_angstrom": 2.7, "bonds": "Hf at 2.12, Hf at 2.15, La at 2.51 Å"}, {"atom": "O74", "spin": 0.17, "from_the_added_atom_angstrom": 3.5, "bonds": "Hf at 2.08, La at 2.29, La at 2.36 Å"}], "other_minima": [{"uncorrected_energy_over_this_in_hse06_ev": 0.08, "unpaired_electrons": 1}], "unpaired_electrons_tried_in_either_method": [1], "starts": {"HSE06": 2, "r²SCAN": 22}, "largest_force_ev_per_angstrom": 0.047, "relaxed_positions_of_atoms_that_moved_over_0.15_angstrom": {"Hf6": [4.37, 6.44, 11.38], "Hf17": [5.31, 7.0, 8.18], "Hf18": [0.35, 5.8, 0.48], "La30": [3.17, 8.07, 2.31], "La40": [5.69, 5.88, 4.68], "O43": [3.3, 7.35, 7.4], "O44": [3.83, 10.91, 5.33], "O47": [5.96, 4.0, 3.37], "O51": [1.48, 6.43, 2.12], "O52": [5.47, 8.48, 2.75], "O54": [3.94, 7.47, 4.61], "O59": [7.84, 5.88, 5.62], "O63": [5.53, 5.26, 7.13], "O74": [3.63, 8.08, 0.06], "O76": [5.14, 4.48, 11.4], "O83": [7.31, 6.79, 8.37], "O86": [2.26, 6.36, 11.46], "O88": [4.22, 5.54, 1.67], "O97": [5.5, 7.67, 10.11], "O108": [6.7, 9.42, 11.96], "O110": [3.66, 4.77, 5.26], "O111": [3.89, 5.82, 9.41]}}, {"charge": "−2", "unpaired_electrons": 0, "lowest_of_the_charges_tried_at_fermi_levels": "above 1.65 eV", "formation_energy_in_hse06_ev": 3.49, "formation_energy_in_r2scan_ev": 1.73, "correction_included_in_hse06_ev": 0.17, "bonds_of_the_added_O": "Hf at 2.17, Hf at 2.18, La at 2.49, La at 2.52 Å", "O_atoms_that_moved_over_1.2_angstrom_and_may_have_moved_the_defect": 1, "unpaired_electrons_tried_in_either_method": [0], "starts": {"HSE06": 2, "r²SCAN": 13}, "largest_force_ev_per_angstrom": 0.018, "relaxed_positions_of_atoms_that_moved_over_0.15_angstrom": {"Hf6": [4.25, 6.47, 11.42], "Hf17": [5.28, 7.0, 8.19], "La30": [3.19, 8.09, 2.34], "La40": [5.68, 6.0, 4.64], "O43": [3.28, 7.34, 7.43], "O44": [3.81, 10.9, 5.33], "O47": [5.98, 4.07, 3.37], "O54": [3.88, 7.54, 4.69], "O59": [7.82, 5.92, 5.61], "O63": [5.53, 5.28, 7.11], "O74": [3.87, 8.22, 0.24], "O83": [7.29, 6.83, 8.38], "O86": [2.26, 6.39, 11.42], "O88": [4.21, 5.57, 1.7], "O97": [5.43, 7.67, 10.11], "O108": [6.74, 9.4, 11.97], "O111": [3.92, 5.78, 9.38]}}]}